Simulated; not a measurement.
{"formula": "TaNbC", "space_group": "Pnma", "property": "orbital make-up of the electronic states", "method": {"name": "r²SCAN, with Löwdin's projections of the states", "program": "our DFT code", "known_error": "In our tests on 61 crystals, our DFT code and VASP agreed within 0.05 eV on a centre and 1 point on a share nine times in ten, but another choice of orbitals often changes a share by 10 to 60% of itself, and typically moves a centre by 0.1 eV, or by 0.3 for an early metal's d and 0.7 for a metal's p."}, "notes": ["Our DFT code projects the states on free atoms' orbitals, made orthogonal by Löwdin's method, and our own script averages over energy, so counts and shares are approximate.", "A shell's centre is the mean energy of the middle 80% of its filled states, over all its element's atoms, and its marks are the means around their 10% and 90% points. Its count includes its share of the bonds, so a formally empty shell has one too.", "Energies are from the Fermi level, and states are counted down to −17 eV. A shell may have gaps between its marks, so its centre is a mean and needn't be a level. Weight in a distant band can pull a mark far out, and the centre too.", "Densities of states are of both spins, and are converged to about 5%, except beside narrow peaks and in dips. Those at the Fermi level are averaged over about 0.1 eV, so beside a steep edge they take in its tail.", "The rest of the states lies in shells that aren't named, such as most elements' outer s, or in no orbital, as between the atoms. Most metals' empty p shells aren't projected on, so their neighbours' counts and shares take in part of that weight.", "These states are calculated without spin–orbit coupling, which would split Ta 5d."], "values": {"filled_shells": {"Ta 5d": {"electrons_per_atom": 3.8, "centre_eV": -2.74, "lower_mark_eV": -7.3, "upper_mark_eV": -0.6}, "Nb 4d": {"electrons_per_atom": 4.0, "centre_eV": -2.78, "lower_mark_eV": -7.2, "upper_mark_eV": -0.7}, "C 2p": {"electrons_per_atom": 3.2, "centre_eV": -4.48, "lower_mark_eV": -6.1, "upper_mark_eV": -2.4}}, "states_at_the_fermi_level_per_eV_per_atom": 0.19, "mean_states_per_eV_per_atom_in_ranges_from_the_fermi_level": {"−1.5 to 0 eV": 0.61, "−0.3 to 0 eV": 0.19, "0 to 0.3 eV": 0.21, "0 to 1.5 eV": 0.38}, "shares_at_the_fermi_level_percent": {"Ta 5d": 48, "Nb 4d": 43, "C 2p": 5, "the rest": 4}, "states_at_the_fermi_level_per_eV_per_atom_of_its_element": {"Ta 5d": 0.27, "Nb 4d": 0.25, "C 2p": 0.028}}, "structure": {"cell": {"a": 10.947, "b": 3.084, "c": 4.956}, "sites": [["Ta", "4c", 0.2038, 0.25, 0.2351], ["Nb", "4c", 0.0462, 0.25, 0.7466], ["C", "4c", 0.3752, 0.25, 0.9884]], "relaxed_in": "r²SCAN", "starting_structure": "a calculated one from the Alexandria database"}, "ground_state": {"method": "r²SCAN", "program": "our DFT code", "energy_above_hull_meV_per_atom": 17, "magnetic_order": "none"}, "notes_on_the_results": {"notes": ["Within 1.5 eV of the Fermi level the density of states, per eV and atom and averaged over about 0.1 eV, is highest (1.15) at −0.65 eV. It stays above half of that from −1.03 to −0.43 eV. Within 1.5 eV of the Fermi level it is lowest (0.17) at −0.10 eV.", "The remaining notes are on the crystal's structure and ground state.", "Another structure of this formula, one from Alexandria in space group C2/m, lies 13 meV per atom below the crystal."]}, "run_times": {"this_property": ["Our DFT code, r²SCAN single point with density of states (12 atoms, 336 k-points, 1,638-point k-mesh for the density of states): 26 s on 16 vCPUs (AMD EPYC)."]}}